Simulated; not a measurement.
{"material": "amorphous Si₄O₅N₂", "defect": "C in place of O", "method": "These results are calculated by density functional theory, in the hybrid HSE06 unless a key names another functional. The film is modelled by 6 periodic cells, with no surface, which were chosen from 32 for a low energy, a wide gap and few dangling bonds. First learned NEP potentials quenched them from the melt at about 4 K/ps and a chosen density, with springs against gas molecules, and the learned PET-MAD-S 1.6 annealed those. r²SCAN then aged each by keeping whichever of over 100 local disturbances lowered it, and r²SCAN+rVV10 relaxed it to zero stress. Plain r²SCAN then relaxed its atoms once more. Each site is a random O atom of a cell. The film only relaxes about the defect, and isn't melted or annealed with it, so an impurity that was there during growth may be bonded otherwise. Our plane-wave PAW DFT code relaxed each charge at fixed volume and spin, first in r²SCAN (500 eV) from distorted starts and from the neighbouring charges' structures, and then in HSE06 (450 eV) from the best of those, at the k-point (¼, ¼, ¼), with Γ too for the band edges. Spin–orbit coupling and zero-point motion are left out. Charged cells have Kumagai and Oba's correction, and vertical levels that of Gake et al., both in our own code, with the film's dielectric constants from perturbation theory in r²SCAN, at Γ in one to three of its cells.", "known_error": "In our tests, mostly on vacancies, H and main-group guests in oxides and nitrides, a site's thermodynamic level in HSE06 moved by 0.05 eV in VASP at the same structures (root mean square), by 0.2 in a cell four times as large, and by 0.2 with 60% more starts, which moved a mean of six sites by 0.1. Most hardly moved, and a few by 1 eV or more. Those starts moved HSE06's vertical levels by 0.4 eV, and formation energies in both HSE06 and r²SCAN by 0.2, apart from two sites in Si₃N₄. Where we compared them, HSE06's gaps of such cells lay from about 1.5 eV under measured ones (SiO₂ and AlN) to about 1 over (Nb₂O₅), so whether a level near an edge is in a real film's gap isn't settled.", "check_against_measurements": "We found no measured level of an identified defect in an amorphous nitride. In HSE06, eleven vertical levels in amorphous oxides were 0.9 eV from measured absorption, photoemission and detrapping energies (root mean square), which misses our bar of 0.6, though an absorption also has the attraction that these leave out. The error in a change was 1.2 eV, against 2.1 for predicting none. HSE06's thermodynamic levels in two silicate glasses failed against redox potentials in melts: under 80% of pairs were in order, and changes were worse than predicting none. A melt compensates each charge and these cells don't, and the errors follow the defect's charge, by about 1 eV for each unit.", "warnings": ["Some of these results are doubtful; see the notes after them."], "definitions": "A level is the Fermi level at which two relaxed charges are equal in energy, whatever barrier lies between them. A vertical level keeps the atoms of its first charge, and has no attraction between electron and hole. Each method's edges are its own highest filled and lowest empty levels of the same cell with nothing added. They can be tail states, and they and the film's own traps can lie on the miscoordinated atoms that a fast quench leaves. U is the level at which a charge gains an electron less that at which it loses one. It is given only at sites where every carrier is on or beside the defect, so its mean needn't be the difference of the mean levels. A carrier counts as spread if under about half of it lies in a sphere of 15 atoms' volume. So small a cell can't hold a shallow, hydrogen-like state. A state with no unpaired electron is spin-restricted. Each method has its own state of each charge, which is the lowest that it found, except that one with a spread carrier has to be 0.7 eV lower to count, and one with a carrier trapped elsewhere 0.5 eV. Charges that weren't tried can be lower, as the film itself can trap further carriers. A bond is any contact within 0.45 Å of the covalent radii's sum that no third atom bridges at over 80°. Formation energies have the Fermi level at the method's own valence edge, and exchange atoms with graphite and O₂ molecules. They leave out what the glass itself gained, where undoing the defect shows a gain.", "charges_tried": ["+2", "+1", "0", "−1", "−2"], "sites": 6, "levels": [{"charges": "+2/+1", "above_valence_edge_in_hse06_ev": {"mean": 0.65, "standard_deviation": 0.68, "sites": 6}, "below_conduction_edge_in_hse06_ev": {"mean": 4.8, "standard_deviation": 0.53, "sites": 6}, "above_valence_edge_by_site_in_hse06_ev": [1.83, 0.37, -0.14, 0.25, 0.91, 0.71], "above_valence_edge_where_all_carriers_are_on_or_beside_the_defect_in_hse06_ev": {"mean": 0.81, "standard_deviation": 0.62, "sites": 5}, "above_valence_edge_in_r2scan_ev": {"mean": -0.1, "standard_deviation": 0.74, "sites": 6}, "notes_on_hse06": ["At 1 of the 6 sites it lies below the valence edge, so charge +2 is at best metastable.", "At 1 of the 6 sites a carrier lies mainly on the film's atoms beyond the defect's first neighbours at charge +1, in a trap that the film has anyway or that the defect made."]}, {"charges": "+1/0", "above_valence_edge_in_hse06_ev": {"mean": 1.67, "standard_deviation": 0.91, "sites": 6}, "below_conduction_edge_in_hse06_ev": {"mean": 3.78, "standard_deviation": 0.65, "sites": 6}, "above_valence_edge_by_site_in_hse06_ev": [3.17, 1.71, 0.37, 1.89, 1.45, 1.45], "above_valence_edge_where_all_carriers_are_on_or_beside_the_defect_in_hse06_ev": {"mean": 1.94, "standard_deviation": 0.72, "sites": 5}, "above_valence_edge_in_r2scan_ev": {"mean": 0.82, "standard_deviation": 0.82, "sites": 6}, "notes_on_hse06": ["At 1 of the 6 sites a carrier lies mainly on the film's atoms beyond the defect's first neighbours at charge +1, in a trap that the film has anyway or that the defect made."]}, {"charges": "0/−1", "above_valence_edge_in_hse06_ev": {"mean": 2.8, "standard_deviation": 0.87, "sites": 6}, "below_conduction_edge_in_hse06_ev": {"mean": 2.66, "standard_deviation": 0.76, "sites": 6}, "above_valence_edge_by_site_in_hse06_ev": [3.57, 3.35, 1.96, 1.62, 2.61, 3.66], "above_valence_edge_in_r2scan_ev": {"mean": 2.17, "standard_deviation": 0.74, "sites": 6}}, {"charges": "−1/−2", "above_valence_edge_in_hse06_ev": {"mean": 4.03, "standard_deviation": 0.58, "sites": 6}, "below_conduction_edge_in_hse06_ev": {"mean": 1.42, "standard_deviation": 0.45, "sites": 6}, "above_valence_edge_by_site_in_hse06_ev": [4.13, 4.23, 3.08, 3.99, 3.9, 4.88], "above_valence_edge_in_r2scan_ev": {"mean": 3.43, "standard_deviation": 0.58, "sites": 6}}, {"charges": "+1/−1", "above_valence_edge_in_hse06_ev": {"mean": 2.24, "standard_deviation": 0.76, "sites": 6}, "below_conduction_edge_in_hse06_ev": {"mean": 3.22, "standard_deviation": 0.55, "sites": 6}, "above_valence_edge_by_site_in_hse06_ev": [3.37, 2.53, 1.17, 1.75, 2.03, 2.56], "above_valence_edge_where_all_carriers_are_on_or_beside_the_defect_in_hse06_ev": {"mean": 2.45, "standard_deviation": 0.62, "sites": 5}, "above_valence_edge_in_r2scan_ev": {"mean": 1.5, "standard_deviation": 0.73, "sites": 6}, "notes_on_hse06": ["At 1 of the 6 sites a carrier lies mainly on the film's atoms beyond the defect's first neighbours at charge +1, in a trap that the film has anyway or that the defect made."]}], "vertical_levels": [{"from_charge": "+2", "to_charge": "+1", "above_valence_edge_in_hse06_ev": {"mean": 2.31, "standard_deviation": 0.5, "sites": 6}, "below_conduction_edge_in_hse06_ev": {"mean": 3.15, "standard_deviation": 0.57, "sites": 6}, "above_valence_edge_by_site_in_hse06_ev": [3.05, 2.11, 2.7, 1.63, 2.2, 2.15]}, {"from_charge": "+1", "to_charge": "+2", "above_valence_edge_in_hse06_ev": {"mean": -0.64, "standard_deviation": 0.77, "sites": 5}, "below_conduction_edge_in_hse06_ev": {"mean": 6.17, "standard_deviation": 0.68, "sites": 5}, "above_valence_edge_by_site_in_hse06_ev": [0.59, -1.41, null, -1.01, -0.42, -0.93], "notes_on_hse06": ["At 4 of the 6 sites it lies within the valence band.", "At 1 of the 6 sites there is no value, as a carrier lay away from the defect, the orbital nearest the gap wasn't the defect's, the changed state wasn't found on it, or a calculation failed. The mean leaves such sites out."]}, {"from_charge": "+1", "to_charge": "0", "above_valence_edge_in_hse06_ev": {"mean": 3.78, "standard_deviation": 0.74, "sites": 5}, "below_conduction_edge_in_hse06_ev": {"mean": 1.75, "standard_deviation": 0.63, "sites": 5}, "above_valence_edge_by_site_in_hse06_ev": [4.94, 3.0, null, 3.37, 3.96, 3.65], "notes_on_hse06": ["At 1 of the 6 sites there is no value, as a carrier lay away from the defect, the orbital nearest the gap wasn't the defect's, the changed state wasn't found on it, or a calculation failed. The mean leaves such sites out."]}, {"from_charge": "0", "to_charge": "+1", "above_valence_edge_in_hse06_ev": {"mean": -0.26, "standard_deviation": 0.25, "sites": 3}, "below_conduction_edge_in_hse06_ev": {"mean": 5.92, "standard_deviation": 0.12, "sites": 3}, "above_valence_edge_by_site_in_hse06_ev": [0.02, -0.47, null, null, null, -0.34], "notes_on_hse06": ["At 2 of the 6 sites it lies within the valence band.", "At 3 of the 6 sites there is no value, as a carrier lay away from the defect, the orbital nearest the gap wasn't the defect's, the changed state wasn't found on it, or a calculation failed. The mean leaves such sites out."]}, {"from_charge": "0", "to_charge": "−1", "above_valence_edge_in_hse06_ev": {"mean": 4.32, "standard_deviation": 0.47, "sites": 5}, "below_conduction_edge_in_hse06_ev": {"mean": 1.16, "standard_deviation": 0.22, "sites": 5}, "above_valence_edge_by_site_in_hse06_ev": [4.77, null, 4.0, 4.18, 3.8, 4.85], "notes_on_hse06": ["At 1 of the 6 sites there is no value, as a carrier lay away from the defect, the orbital nearest the gap wasn't the defect's, the changed state wasn't found on it, or a calculation failed. The mean leaves such sites out."]}, {"from_charge": "−1", "to_charge": "0", "above_valence_edge_in_hse06_ev": {"mean": 1.76, "standard_deviation": 0.82, "sites": 5}, "below_conduction_edge_in_hse06_ev": {"mean": 3.77, "standard_deviation": 0.78, "sites": 5}, "above_valence_edge_by_site_in_hse06_ev": [2.39, 2.14, null, 0.49, 1.39, 2.41], "notes_on_hse06": ["At 1 of the 6 sites there is no value, as a carrier lay away from the defect, the orbital nearest the gap wasn't the defect's, the changed state wasn't found on it, or a calculation failed. The mean leaves such sites out."]}, {"from_charge": "−1", "to_charge": "−2", "above_valence_edge_in_hse06_ev": {"mean": 5.66, "standard_deviation": 0.83, "sites": 6}, "below_conduction_edge_in_hse06_ev": {"mean": -0.2, "standard_deviation": 0.64, "sites": 6}, "above_valence_edge_by_site_in_hse06_ev": [6.47, 6.05, 4.23, 5.26, 5.63, 6.32], "notes_on_hse06": ["At 4 of the 6 sites it lies within the conduction band."]}, {"from_charge": "−2", "to_charge": "−1", "above_valence_edge_in_hse06_ev": {"mean": 2.87, "standard_deviation": 0.58, "sites": 6}, "below_conduction_edge_in_hse06_ev": {"mean": 2.59, "standard_deviation": 0.45, "sites": 6}, "above_valence_edge_by_site_in_hse06_ev": [2.93, 3.19, 2.0, 2.82, 2.56, 3.71]}], "u_by_charge_in_hse06_ev": {"+1": {"mean": 1.12, "standard_deviation": 0.46, "sites": 5}, "0": {"mean": 1.03, "standard_deviation": 0.98, "sites": 5}, "−1": {"mean": 1.24, "standard_deviation": 0.61, "sites": 6}}, "states_in_hse06": [{"charge": "+2", "sites_by_where_its_carriers_lie": {"on or beside the defect": 6}, "sites_where_it_is_the_lowest_of_the_charges_tried_somewhere_in_the_gap": 5, "sites_by_unpaired_electrons": {"0": 6}, "sites_with_a_new_bond_between_anions": {"C–N": 4, "C–O": 2}, "bonds_of_the_added_C": {"Si": {"mean_number": 2.0, "mean_length_angstrom": 1.91}, "N": {"mean_number": 0.7, "mean_length_angstrom": 1.31}, "O": {"mean_number": 0.3, "mean_length_angstrom": 1.25}}, "formation_energy_in_r2scan_ev": {"mean": 7.37, "standard_deviation": 1.31, "sites": 6}}, {"charge": "+1", "sites_by_where_its_carriers_lie": {"on or beside the defect": 5, "some trapped elsewhere in the film": 1}, "sites_where_it_is_the_lowest_of_the_charges_tried_somewhere_in_the_gap": 6, "sites_by_unpaired_electrons": {"1": 6}, "sites_by_element_with_most_spin": {"C": 6}, "sites_with_a_new_bond_between_anions": {"C–N": 4, "C–O": 1}, "the_guests_spin_and_bonds_are_of": "the 5 of these sites with no carrier elsewhere", "spin_on_the_added_C_where_the_state_has_unpaired_electrons": {"mean": 0.69, "standard_deviation": 0.07, "sites": 5}, "bonds_of_the_added_C": {"Si": {"mean_number": 2.0, "mean_length_angstrom": 1.84}, "N": {"mean_number": 0.8, "mean_length_angstrom": 1.44}, "O": {"mean_number": 0.2, "mean_length_angstrom": 1.33}}, "formation_energy_in_r2scan_ev": {"mean": 7.27, "standard_deviation": 0.72, "sites": 6}}, {"charge": "0", "sites_by_where_its_carriers_lie": {"on or beside the defect": 6}, "sites_where_it_is_the_lowest_of_the_charges_tried_somewhere_in_the_gap": 5, "sites_by_unpaired_electrons": {"2": 5, "0": 1}, "sites_by_element_with_most_spin": {"C": 5}, "sites_with_a_new_bond_between_anions": {"C–N": 1}, "spin_on_the_added_C_where_the_state_has_unpaired_electrons": {"mean": 1.64, "standard_deviation": 0.03, "sites": 5}, "bonds_of_the_added_C": {"Si": {"mean_number": 2.2, "mean_length_angstrom": 1.83}, "N": {"mean_number": 0.2, "mean_length_angstrom": 1.58}}, "formation_energy_in_r2scan_ev": {"mean": 8.1, "standard_deviation": 0.4, "sites": 6}}, {"charge": "−1", "sites_by_where_its_carriers_lie": {"on or beside the defect": 6}, "sites_where_it_is_the_lowest_of_the_charges_tried_somewhere_in_the_gap": 6, "sites_by_unpaired_electrons": {"1": 6}, "sites_by_element_with_most_spin": {"C": 6}, "spin_on_the_added_C_where_the_state_has_unpaired_electrons": {"mean": 0.79, "standard_deviation": 0.02, "sites": 6}, "bonds_of_the_added_C": {"Si": {"mean_number": 2.3, "mean_length_angstrom": 1.79}}, "formation_energy_in_r2scan_ev": {"mean": 10.27, "standard_deviation": 0.94, "sites": 6}}, {"charge": "−2", "sites_where_it_is_the_lowest_of_the_charges_tried_somewhere_in_the_gap": 6, "sites_by_unpaired_electrons": {"0": 6}, "bonds_of_the_added_C": {"Si": {"mean_number": 3.0, "mean_length_angstrom": 1.78}}, "formation_energy_in_r2scan_ev": {"mean": 13.7, "standard_deviation": 1.4, "sites": 6}}], "film": {"cells": 6, "atoms_in_a_cell": {"N": 20, "O": 50, "Si": 40}, "atoms_of_all_its_cells_by_number_of_bonds_in_r2scan": {"N": {"2": 3, "3": 117}, "O": {"2": 298, "3": 2}, "Si": {"3": 1, "4": 239}}, "density_in_r2scan_rvv10_g_per_cm3": 2.5, "static_dielectric_constant_in_r2scan": 4.69, "electronic_dielectric_constant_in_r2scan": 2.55, "gap_in_hse06_ev": 5.45, "gap_in_r2scan_ev": 4.48, "cells_found_to_trap_one_hole_stably_with_nothing_added_in_hse06": "6 of 6", "level_of_that_hole_above_valence_edge_in_hse06_ev": {"mean": 0.21, "standard_deviation": 0.18, "sites": 6}, "cells_found_to_trap_one_electron_stably_with_nothing_added_in_hse06": "6 of 6", "level_of_that_electron_above_valence_edge_in_hse06_ev": {"mean": 4.62, "standard_deviation": 0.86, "sites": 6}}, "notes_on_the_results": {"warnings": ["HSE06 often shares a hole between two O in silica, as at five of our six sites of Al there, where spin resonance finds it on one."]}, "run_times": ["a batch of r²SCAN relaxations in our DFT code, 136 runs (110 atoms): 12 to 896 s each on 16 vCPUs (AMD EPYC, Intel Xeon).", "a batch of r²SCAN single points in our DFT code, 6 runs (110 atoms): 8 to 16 s each on 16 vCPUs (AMD EPYC).", "a batch of HSE06 relaxations in our DFT code, 47 runs (2 to 110 atoms): 22 to 1,041 s each on 16 vCPUs (AMD EPYC).", "a batch of HSE06 single points in our DFT code, 12 runs (110 atoms): 26 to 1,285 s each on 16 vCPUs (AMD EPYC)."]}